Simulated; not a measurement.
{"formula": "Ba2Pd4ZnGa3", "space_group": "P-4m2", "property": "plasma frequency and Fermi velocity", "method": {"name": "r²SCAN", "program": "The DFT code and BoltzTraP2 26.3.1", "known_error": "In our tests on 28 metals, its plasma frequencies missed the measured ones by 13% in the median and were mostly too high, most of all in the magnets Fe and FeSn, at 1.7 and 2.6 times the measured."}, "notes": ["BoltzTraP2 interpolated the bands from 252 irreducible k-points. The sums over the Fermi surface are at 300 K, without spin–orbit coupling. The plasma frequency is Drude's, unscreened. All electrons are taken to have one mean free path λ, which isn't calculated. Correlations that make electrons heavier are left out."], "structure": {"cell": {"a": 4.526, "c": 10.337}, "sites": [["Ba", "2g", 0, 0.5, 0.2485], ["Pd", "1a", 0, 0, 0], ["Pd", "1b", 0.5, 0.5, 0], ["Pd", "2g", 0, 0.5, 0.6254], ["Zn", "1c", 0.5, 0.5, 0.5], ["Ga", "1d", 0, 0, 0.5], ["Ga", "2g", 0, 0.5, 0.8836]], "relaxed_in": "r²SCAN", "starting_structure": "a calculated one from the Alexandria database"}, "values": {"plasma_frequency_eV": 4.64, "rms_fermi_velocity_1e5_m_per_s": 6.06, "resistivity_times_mean_free_path_1e-16_ohm_m2": 14.5, "lowest_plasma_frequency_eV": 3.57, "highest_plasma_frequency_eV": 5.1, "resistivity_times_mean_free_path_along_best_axis_1e-16_ohm_m2": 11.8, "resistivity_times_mean_free_path_along_worst_axis_1e-16_ohm_m2": 27.2}, "ground_state": {"method": "r²SCAN", "program": "dft", "energy_above_hull_meV_per_atom": 29, "magnetic_order": "none"}, "notes_on_the_results": {"notes": ["The plasma frequency is 5.10 eV in the ab plane and 3.57 along c, with a root mean square of 4.64. On their own k-mesh, these sums have 0.47 states per eV and atom at the Fermi level.", "The resistivity times λ is 11.8 × 10⁻¹⁶ Ω m² in the ab plane and 27.2 along c, with a harmonic mean of 14.5."]}, "run_times": {"this_property": ["r²SCAN single point with band energies (10 atoms, 216 k-points, bands at 50 k-points): 32 s on 4 vCPUs (AMD EPYC).", "r²SCAN single point with band energies, 4 runs (10 atoms, 216 k-points): from 27 s (bands at 105 k-points) to 37 s (bands at 320 k-points) on 16 vCPUs, summing to 2.2 min.", "BoltzTraP2, band interpolation and Boltzmann transport, 3 runs (10 atoms, 9 bands): from 5 s (50 irreducible k-points) to 5 s (252 irreducible k-points) on 4 vCPUs (Intel Xeon), summing to 15 s.", "Together these used 39 vCPU-minutes."]}}